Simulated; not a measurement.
{"formula": "HfSn2", "space_group": "Fddd", "property": "optical response and colour of a metal", "method": {"name": "r²SCAN", "program": "dft", "known_error": "In our tests on 21 metals, its reflectance near 633 nm missed the measured one by 4 percentage points in the median, but by 19 to 28 in copper, TiN and AuAl₂, and in an earlier test by 38 in VN."}, "notes": ["The spectrum is that of independent particles, without local fields or spin–orbit coupling. The free electrons' damping isn't calculated, but taken as 0.1 eV. The transitions between bands are smeared by 0.1 eV, and their lifetimes, which would smooth peaks and dips, are left out.", "A reflectance is a flat surface's at normal incidence, and the colour is that of its mirror reflection in daylight. They and ε are means over polarisations. The film is free-standing and has that mean ε, and the sunlight is AM1.5G. The sphere is far smaller than the wavelength, and a value for a range is a mean over photon energy.", "The lowest plasmon is taken as the first energy at which ε₁ rises through zero with an ε₂ under 2, or under 5 if that zero is sharp. The strongest peak of energy loss can lie far higher. Over 8 eV ε₁ often grazes zero, so the plasmon can be many eV wide, and another zero could have counted. Its energy hasn't been tested against measurement."], "values": {"unscreened_plasma_energy_of_free_electrons_eV": 5.15, "least_unscreened_plasma_energy_over_polarisations_eV": 4.99, "polarisation_of_plasmon_and_onset": "none, as they are those of the mean ε", "lowest_plasmon_eV": 14.98, "interband_onset_eV": null, "reflectance_percent": {"450 nm": 54, "550 nm": 55, "633 nm": 54, "650 nm": 54}, "permittivity_at_633_nm": {"ε1": 4.6, "ε2": 23}, "interband_ε2": {"0.5 eV": 33, "0.75 eV": 40, "1 eV": 27, "1.25 eV": 23, "1.5 eV": 28, "2 eV": 23, "3 eV": 21, "5 eV": 13}, "colour_CIELAB": {"L*": 79, "a*": 0, "b*": 0, "C*": 0}, "sunlight_absorbed_by_an_opaque_piece_percent": 42, "daylight_through_a_10_nm_film_percent": 19, "width_of_hyperbolic_range_eV": 0.0, "absorption_of_a_small_sphere_in_water_um2_per_um3": {"400 to 700 nm": 11, "700 to 1350 nm": 5.0}, "mean_interband_ε2_from_800_to_2500_nm": 30}, "structure": {"origin_choice": 2, "cell": {"a": 5.669, "b": 9.582, "c": 9.874}, "sites": [["Hf", "8a", 0.125, 0.125, 0.125], ["Sn", "16f", 0.125, 0.4554, 0.125]], "relaxed_in": "r²SCAN", "starting_structure": "a calculated one from the Alexandria database"}, "ground_state": {"method": "r²SCAN", "program": "dft", "energy_above_hull_meV_per_atom": 5, "magnetic_order": "none"}, "notes_on_the_results": {"notes": ["The free electrons' plasma energy is 5.15 eV (5.3 along a, 5.1 along b and 5.0 along c). The mean ε₁ first rises through zero at 1.17 eV, but with an ε₂ of 24 that is too damped to count as a plasmon. The lowest zero that is sharp, or has little loss, is the plasmon at 14.98 eV.", "Up to 8 eV, the mean ε₂ of the transitions between bands has local peaks of 40 at 0.7 eV and 28 at 1.6 eV. It is already over 1 at 0.3 eV, the lowest energy that is looked at, so no onset is given. A clear window, in which it stays under 1 just above the plasmon, is looked for only where the plasmon lies under 5 eV.", "At 633 nm, depending on the polarisation, it reflects 53% along a, 58% along b and 51% along c, a contrast of 7 points.", "The absorption of a small sphere of it in water has no strong, clear peak between 0.5 and 5 eV, but rises to 38 μm² per μm³ by 5 eV. The sphere's plasmon needs ε₁ near −3.5 and a small ε₂.", "From 1.98 eV to 3.24 eV, ε₁ is negative for one polarisation and positive for another, and that is the widest of several such stretches. But to count as hyperbolic it has to be larger in size than ε₂ in both, and no such range is 0.05 eV wide. Within that stretch it comes nearest at 2.36 eV, where ε is 3.5 + 25i along a, −3.1 + 20i along b and 9.7 + 24i along c.", "The remaining notes are on the crystal's structure and ground state.", "The crystal lies 5 meV per atom above another structure of this formula, one from the Materials Project in space group P6_222."]}, "run_times": {"this_property": ["r²SCAN single point with independent-particle optics (6 atoms, 8×8×8 k-mesh, 104 bands, k·p interpolation between the k-points): 90 s on 4 vCPUs (AMD EPYC)."]}}